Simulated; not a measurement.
{"formula": "Hf2Pd2Ge", "space_group": "P4/mbm", "property": "electric field gradients and quadrupole couplings", "method": {"name": "r²SCAN", "program": "our DFT code", "known_error": "In our tests on 74 crystals, 83 quadrupole couplings of various elements lay typically 10% from the measured ones, and within 25% four times in five, though small ones can be far off."}, "notes": ["The gradients are for atoms at rest. Vzz is the tensor's principal value of largest size. A coupling is the size of eQVzz/h, for the isotope's tabulated quadrupole moment Q (Stone, IAEA, INDC(NDS)-0833, 2021).", "Spin–orbit coupling is left out, which can move the gradients at and beside Hf. In our tests it moved some heavy elements' by next to nothing, and Bi's in Bi₂Se₃ by over half.", "The gradient at Pd is what is left of large parts that cancel. In our repeats of gradients over 0.3 × 10²¹ V/m² that passed our other checks, our DFT code's and VASP's sizes differed by over a quarter at 3 of 36 sites of Pd and 12 of 55 of Pt."], "caution": "Some of these results are doubtful; see the notes after them.", "values": {"sites": {"Hf": {"Vzz_1e21_V_per_m2": -21.1, "asymmetry": 0.98, "isotope": "177Hf", "quadrupole_coupling_size_MHz": 1717, "highest_NQR_line_MHz": 330}, "Pd": {"Vzz_1e21_V_per_m2": -5.43, "asymmetry": 0.65, "isotope": "105Pd", "quadrupole_coupling_size_MHz": 86.6, "highest_NQR_line_MHz": 24.3}, "Ge": {"Vzz_1e21_V_per_m2": 3.61, "asymmetry": 0.0, "Vzz_axis": "along c", "isotope": "73Ge", "quadrupole_coupling_size_MHz": 17.1, "highest_NQR_line_MHz": 2.85}}}, "structure": {"cell": {"a": 7.202, "c": 3.48}, "sites": [["Hf", "4g", 0.1709, 0.6709, 0], ["Pd", "4h", 0.3691, 0.8691, 0.5], ["Ge", "2b", 0, 0, 0.5]], "relaxed_in": "r²SCAN", "starting_structure": "a guess, made by putting other elements into a known structure and scaling its cell"}, "ground_state": {"method": "r²SCAN", "program": "our DFT code", "energy_above_hull_meV_per_atom": 247, "magnetic_order": "none"}, "notes_on_the_results": {"notes": ["By Löwdin's projections, Ge's p orbital along the axis of Vzz holds 0.96 electrons, and the two across it 1.06 each on average. These counts move charge from anions to cations, so they compare only between sites with like neighbours, and to about 0.03 electron. In our tests an imbalance of under 0.2 electron followed the gradient poorly.", "At Hf and Pd, a coarser mesh of k-points may change the gradient by up to a quarter, or by 0.04 × 10²¹ V/m² where it is small.", "Where the asymmetry is near 1, Vzz's sign and axis say little."]}, "run_times": {"this_property": ["Our DFT code, r²SCAN single point with electric field gradients, 2 runs (10 atoms): 18 s (1,078 k-points) and 36 s (2,048 k-points) on 16 vCPUs (Intel Xeon).", "Our DFT code, r²SCAN single point (10 atoms, 504 k-points): 69 s on 4 vCPUs (Intel Xeon).", "Together these used 19 vCPU-minutes."]}}